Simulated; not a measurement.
{"formula": "CaRh2In2", "space_group": "P4/mbm", "property": "electric field gradients and quadrupole couplings", "method": {"name": "r²SCAN", "program": "dft", "known_error": "In our tests on 74 crystals, 83 quadrupole couplings of various elements lay typically 10% from the measured ones, and within 25% four times in five, though small ones can be far off."}, "notes": ["The gradients are for atoms at rest. Vzz is the tensor's principal value of largest size. A coupling is the size of eQVzz/h, for the isotope's tabulated quadrupole moment Q (Stone, IAEA, INDC(NDS)-0833, 2021).", "Spin–orbit coupling is left out, which can move the gradients at and beside In. In our tests it moved some heavy elements' by next to nothing, and Bi's in Bi₂Se₃ by over half."], "caution": "Some of these results are doubtful; see the notes after them.", "structure": {"cell": {"a": 7.759, "c": 3.157}, "sites": [["Ca", "2a", 0, 0, 0], ["Rh", "4g", 0.149, 0.649, 0], ["In", "4h", 0.3538, 0.8538, 0.5]], "relaxed_in": "r²SCAN", "starting_structure": "a calculated one from the Alexandria database"}, "values": {"sites": {"Ca": {"Vzz_1e21_V_per_m2": 6.85, "asymmetry": 0.0, "isotope": "43Ca", "quadrupole_coupling_size_MHz": 6.76, "highest_NQR_line_MHz": 1.45}, "Rh": {"Vzz_1e21_V_per_m2": 3.86, "asymmetry": 0.37}, "In": {"Vzz_1e21_V_per_m2": -6.47, "asymmetry": 0.16, "Vzz_axis": "at right angles to c", "isotope": "115In", "quadrupole_coupling_size_MHz": 121, "highest_NQR_line_MHz": 20.1}}}, "ground_state": {"method": "r²SCAN", "program": "dft", "energy_above_hull_meV_per_atom": 12, "magnetic_order": "none"}, "notes_on_the_results": {"notes": ["By Löwdin's projections, In's p orbital along the axis of Vzz holds 0.76 electrons, and the two across it 0.73 each on average. These counts move charge from anions to cations, so they compare only between sites with like neighbours, and to about 0.03 electron. In our tests an imbalance of under 0.2 electron followed the gradient poorly.", "At Ca and Rh, a coarser mesh of k-points may change the gradient by up to a quarter, or by 0.04 × 10²¹ V/m² where it is small."]}, "run_times": {"this_property": ["r²SCAN single point with electric field gradients (10 atoms, 2,106 k-points): 19 s on 16 vCPUs (AMD EPYC).", "r²SCAN single point with electric field gradients (10 atoms, 980 k-points): 34 s on 4 vCPUs (AMD EPYC).", "r²SCAN single point (10 atoms, 450 k-points): 33 s on 4 vCPUs (AMD EPYC).", "Together these used 9.5 vCPU-minutes."]}}